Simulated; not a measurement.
{"formula": "Pd12GaBi3", "space_group": "P4/mmm", "property": "electric field gradients and quadrupole couplings", "method": {"name": "r²SCAN", "program": "dft", "known_error": "In our tests on 74 crystals, 83 quadrupole couplings of various elements lay typically 10% from the measured ones, and within 25% four times in five, though small ones can be far off."}, "notes": ["Spin–orbit coupling is left out, which can move the gradients at and beside Bi. In our tests it moved some heavy elements' by next to nothing, and Bi's in Bi₂Se₃ by over half."], "caution": "Some of these results are doubtful; see the notes after them.", "structure": {"cell": {"a": 4.068, "c": 16.03}, "sites": [["Pd", "1a", 0, 0, 0], ["Pd", "1b", 0, 0, 0.5], ["Pd", "2g", 0, 0, 0.2452], ["Pd", "4i", 0, 0.5, 0.1131], ["Pd", "4i", 0, 0.5, 0.3717], ["Ga", "1c", 0.5, 0.5, 0], ["Bi", "1d", 0.5, 0.5, 0.5], ["Bi", "2h", 0.5, 0.5, 0.239]], "relaxed_in": "r²SCAN", "starting_structure": "a calculated one from the Alexandria database"}, "values": {"sites": null}, "ground_state": {"method": "r²SCAN", "program": "dft", "energy_above_hull_meV_per_atom": 16, "magnetic_order": "none"}, "notes_on_the_results": {"notes": ["The gradients are for atoms at rest. Vzz is the tensor's principal value of largest size, in 10²¹ V/m², and η its asymmetry. C_Q is the size of eQVzz/h, for ²⁰⁹Bi, which has spin 9/2 and Q = −422 mb (arXiv:2503.19488). A site's number counts its element's sites in the structure's order. None is given as a value, since a gradient at Bi didn't settle.", "The gradient at Bi1 didn't settle, since its Vzz of about +1.13 changes by 0.61 on a coarser mesh of k-points.", "At Bi2, Vzz = +7.21 along c and η = 0, so ²⁰⁹Bi has C_Q = 73.6 MHz and its highest NQR line at 12.3 MHz.", "By Löwdin's projections, Bi2's p orbital along the axis of Vzz holds 0.97 electrons, and the two across it 1.01 each on average. These counts move charge from anions to cations, so they compare only between sites with like neighbours, and to about 0.03 electron. In our tests an imbalance of under 0.2 electron followed the gradient poorly.", "Vzz at other sites: Pd1 −5.21, Pd2 −8.43, Pd3 −8.37, Pd4 −7.72, Pd5 −8.28, Ga −0.41.", "At another element's site that isn't called unsure, a coarser mesh of k-points may change the gradient by up to a quarter, or by 0.04 × 10²¹ V/m² where it is small."]}, "run_times": {"this_property": ["r²SCAN single point with electric field gradients (16 atoms, 726 k-points, 800 eV cutoff): 50 s on 16 vCPUs (AMD EPYC).", "r²SCAN single point with electric field gradients (16 atoms, 324 k-points, 800 eV cutoff): 96 s on 4 vCPUs (AMD EPYC).", "r²SCAN single point (16 atoms, 768 k-points): 25 s on 16 vCPUs (AMD EPYC).", "Together these used 26 vCPU-minutes."]}}